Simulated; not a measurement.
{"formula": "Cs2CeHgCl6", "space_group": "Pmmn", "property": "Bader charges", "method": {"name": "r²SCAN+rVV10, with Bader's analysis of the density", "program": "our DFT code", "known_error": "In our tests on over 100 crystals, our DFT code's and VASP's mean charges of an element differed by 0.01 e in the median, and by about 0.3 e at most, in perchlorates, where our DFT code's match a calculation with all the electrons."}, "notes": ["A Bader charge is not an oxidation state: in a salt it's usually smaller, and in an alloy it also counts how the atoms share the space.", "Our own script averages the atoms' charges, and gives any maximum of the density on a bond between two like atoms of a non-metal or metalloid to those atoms.", "The values leave out spin–orbit coupling."], "caution": "The crystal's structure or ground state is in some doubt; see the notes after the results.", "values": {"mean_charges_e": {"Cs": 0.9, "Ce": 2.17, "Hg": 0.1, "Cl": -0.68}, "mean_basin_volumes_Å3": {"Cs": 39.4, "Ce": 17.4, "Hg": 41.1, "Cl": 33.6}}, "structure": {"origin_choice": 2, "cell": {"a": 7.397, "b": 11.126, "c": 9.367}, "sites": [["Cs", "4e", 0.25, 0.5092, 0.1985], ["Ce", "2a", 0.25, 0.25, 0.8157], ["Hg", "2b", 0.25, 0.75, 0.6733], ["Cl", "4e", 0.25, 0.0136, 0.8255], ["Cl", "4f", 0.0025, 0.25, 0.0184], ["Cl", "4f", 0.5068, 0.25, 0.6239]], "relaxed_in": "r²SCAN+rVV10", "starting_structure": "a calculated one from the Alexandria database"}, "ground_state": {"method": "r²SCAN+rVV10", "program": "our DFT code", "energy_above_hull_meV_per_atom": 148, "magnetic_order": "none"}, "notes_on_the_results": {"notes": ["The basins leave out 12% of the cell, where the density is under 0.001 electrons per bohr³.", "The remaining notes are on the crystal's structure and ground state.", "The crystal's strongest bonds, judged by their lengths, formed layers before its relaxation, and now form a three-dimensional network.", "At its size, the gap in r²SCAN+rVV10 is typically 20 to 40% too narrow, by our tests, and can be under half the real one."]}, "run_times": {"this_property": ["Our DFT code, r²SCAN+rVV10 single point with Bader charges (20 atoms, 60 k-points): 36 s on 16 vCPUs (Intel Xeon)."]}}